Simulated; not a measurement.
{"material": "amorphous SiO₂/largely crystalline HfO₂ with an oxide layer of 50% Mg and 50% Th", "family": "dipole layers between amorphous silica and largely crystalline hafnia", "design": {"dopant": "Th", "codopant": "Mg", "share": 50}, "added_cations_1e14_per_cm2": {"Mg": 3.63, "Th": 3.63}, "method": "Learned potentials made this structure. NEP89 quenched the two films, and PET-MAD relaxed them, and then, with every mass set to 25 u, melted the middle of the stack at 5000 K, held it at 3200 K for 4.5 ps, cooled it to 1400 K in 9 ps and then to 100 K, and relaxed it. r²SCAN at 500 eV (PAW, Γ point, dipole correction) then relaxed it for up to 12 steps, towards 0.12 eV/Å. Atoms tagged 0 stayed where the potentials put them, and those tagged 2 moved as one body. The undoped stacks' and crystalline oxides' values were calculated beforehand in the DFT code, with the same PAW files. A threshold shift is the vacuum step of a blank, which is the same stack with a layer of HfO₂, less this stack's.", "check_against_measurements": "This method missed its check: for six elements, differences between mean shifts were 0.32 V off, where 0.25 was allowed and predicting no change gives 0.44. That supports a large change's direction, and not its size. The other quantities are unchecked. No measured shift was compared for Th.", "limits": "There is no silicon channel, gate metal or fixed charge, and the layer was put at the interface by hand. The potentials have no explicit long-range electrostatics. PET-MAD's energies favour large dipoles more than r²SCAN's do, so it probably exaggerates differences between layers. The slab's free faces can set its gap. The melt's height is fixed by an assumed volume for each oxide, which the added thickness mostly repeats.", "note": "This is one small glass. Its step scatters from glass to glass by 0.6 to 1.2 V, depending on the layer, so only the mean of many is a prediction. A state's shares are as the DFT code divides it among the atoms, and another division would give other shares.", "zero_of_the_shifts": "The blank only adds HfO₂ to HfO₂, which should shift nothing, yet its vacuum step lies 0.26 ± 0.05 V from that of the stack with no layer, for an unknown cause. So the zero of these shifts is unsure by about that much, and those from the blank were mostly more negative than the measured ones.", "threshold_shift_of_all_cells_V": {"mean": -0.279, "standard_error": 0.066, "cells": 128, "mean_from_the_stack_with_no_layer": -0.014}, "r2SCAN": {"vacuum_step_hafnia_less_silica_eV": -2.003, "slab_gap_eV": 3.607, "highest_filled_state_shares": {"O": 0.95, "Si": 0.04, "Hf": 0.0, "Th": 0.0, "Mg": 0.01}, "lowest_empty_state_shares": {"O": 0.39, "Si": 0.0, "Hf": 0.6, "Th": 0.0, "Mg": 0.0}, "threshold_shift_V": 0.638, "largest_force_left_eV_per_angstrom": 0.102, "dopants": {"Mg": {"effective_coordination_number": 4.53, "oxygen_bond_angstrom": 2.012, "share_of_its_oxygens_on_Si": 0.8, "share_of_its_oxygens_on_Hf": 0.33}, "Th": {"effective_coordination_number": 5.79, "oxygen_bond_angstrom": 2.331, "share_of_its_oxygens_on_Si": 0.05, "share_of_its_oxygens_on_Hf": 0.95}}, "Si_O_Si_bridges": 42, "oxygens_on_one_Si": 12, "O_O_bonds": 0}, "structure_from_the_learned_potentials": {"cell_angstrom": [10.5, 10.5, 29.0], "elements": "O O O O O Si Si O Si Si Si Si O O O O O O Si O O O Si O Si Si O Si Si O O O O O O Si O O O O Si O O O O Si Si Si O O O Si Si Si O O O O O O O Si O O O Si O O Si Si O O Hf O O O Hf Hf O O O O Hf O O Hf O O Hf O Hf O O O Hf O O O O O Hf Hf O O O O O O O Hf O O O O O O O Hf Hf Hf Hf O O O O O Hf O O Hf Hf O O Hf Hf O O Hf Hf O Hf Hf O O O O Th O Th Th Mg O O Mg O O Th O O O O Mg Mg O", "tags": "00011101110100101100001110110011101000110001010010101100001001111000111112211211212111211122221112222112222221121112112221112222221211211211122111111111111111111111", "positions_angstrom": [[0.65, 7.372, 8.669], [7.923, 1.244, 8.898], [8.606, 9.774, 5.885], [1.62, 4.285, 13.116], [3.065, 9.739, 10.511], [7.54, 7.078, 10.013], [7.054, 9.508, 6.327], [6.583, 8.3, 10.495], [7.924, 2.858, 9.262], [6.252, 8.729, 12.034], [3.577, 5.791, 7.26], [6.412, 6.337, 13.935], [9.646, 9.429, 8.192], [1.666, 3.479, 5.333], [9.061, 7.636, 10.242], [0.365, 2.667, 7.431], [9.529, 4.328, 12.309], [3.807, 4.718, 11.092], [6.63, 6.561, 7.063], [2.725, 1.775, 6.954], [2.504, 6.864, 6.66], [7.392, 6.573, 8.507], [0.71, 0.825, 13.075], [1.295, 0.843, 11.562], [3.744, 1.793, 13.948], [6.426, 0.661, 8.635], [5.801, 0.752, 10.2], [8.981, 2.758, 11.93], [10.016, 9.482, 6.624], [9.395, 3.806, 5.56], [9.193, 2.837, 10.33], [7.399, 5.878, 11.049], [4.681, 8.572, 12.257], [0.58, 0.2, 6.441], [3.74, 3.364, 14.311], [1.262, 1.297, 7.444], [8.175, 3.65, 7.873], [7.003, 2.709, 5.634], [6.587, 3.417, 9.911], [1.188, 5.322, 10.797], [0.353, 3.848, 6.284], [1.536, 0.612, 8.872], [5.041, 6.431, 7.351], [2.007, 1.556, 13.833], [3.737, 4.37, 6.514], [3.25, 8.489, 11.53], [5.783, 1.675, 5.943], [3.136, 2.977, 5.949], [1.684, 6.27, 17.826], [4.432, 2.27, 5.216], [5.804, 6.638, 15.391], [7.929, 3.869, 6.286], [2.738, 5.614, 10.29], [1.609, 10.41, 10.308], [6.676, 9.743, 7.9], [6.801, 7.912, 6.158], [5.627, 1.62, 7.577], [6.175, 0.134, 5.501], [2.221, 8.547, 12.754], [0.434, 5.36, 6.901], [0.163, 8.031, 6.208], [10.169, 8.433, 9.364], [7.398, 2.243, 12.176], [6.968, 7.679, 13.073], [0.114, 6.507, 13.01], [0.928, 6.899, 7.114], [2.892, 5.455, 8.691], [7.207, 5.324, 6.176], [6.166, 1.147, 11.783], [0.548, 5.074, 12.284], [3.088, 7.157, 10.659], [9.227, 9.192, 17.825], [8.496, 0.084, 19.448], [1.614, 0.186, 21.771], [10.358, 8.291, 23.782], [0.888, 8.838, 19.238], [5.135, 5.883, 19.683], [3.361, 1.603, 22.255], [4.865, 3.745, 17.125], [1.977, 8.997, 15.901], [6.863, 0.233, 23.726], [7.881, 3.942, 16.396], [10.359, 6.851, 22.258], [5.086, 6.69, 17.897], [10.281, 1.102, 15.988], [8.433, 5.443, 19.632], [5.11, 7.966, 21.968], [9.03, 3.746, 18.913], [1.739, 0.035, 19.643], [3.37, 1.427, 20.16], [5.111, 9.439, 23.356], [8.622, 5.437, 21.772], [3.361, 0.234, 23.728], [8.608, 7.963, 21.97], [9.7, 9.767, 15.733], [4.991, 9.178, 16.606], [3.697, 4.464, 19.238], [6.857, 8.292, 23.784], [5.11, 2.717, 21.964], [6.862, 5.482, 23.727], [5.111, 4.189, 23.355], [3.304, 2.732, 18.244], [6.881, 1.342, 20.092], [10.364, 5.482, 23.732], [3.361, 5.484, 23.729], [3.362, 8.293, 23.782], [8.622, 0.186, 21.772], [1.613, 5.436, 21.772], [10.363, 0.231, 23.729], [1.839, 5.367, 19.642], [3.501, 9.614, 18.885], [8.611, 2.714, 21.969], [3.321, 6.722, 20.224], [5.48, 5.394, 13.049], [1.413, 3.476, 19.181], [1.61, 7.964, 21.971], [6.93, 6.828, 20.156], [1.394, 7.775, 14.333], [3.359, 6.854, 22.257], [6.858, 6.853, 22.258], [1.611, 9.439, 23.357], [2.306, 3.496, 16.692], [4.859, 1.302, 18.028], [10.365, 6.374, 19.897], [5.116, 0.19, 21.771], [10.363, 3.042, 23.779], [8.611, 9.438, 23.357], [6.859, 3.043, 23.781], [1.614, 2.714, 21.968], [1.613, 4.188, 23.356], [0.071, 7.546, 18.032], [3.363, 3.042, 23.781], [6.712, 9.484, 19.06], [9.006, 5.383, 15.844], [6.86, 1.604, 22.256], [10.364, 0.986, 19.898], [8.752, 6.373, 17.737], [8.614, 4.188, 23.356], [5.082, 0.097, 19.62], [6.589, 4.44, 19.469], [3.358, 10.184, 16.7], [10.362, 1.601, 22.255], [5.112, 5.439, 21.77], [4.006, 0.845, 15.215], [0.191, 9.951, 13.841], [9.916, 1.835, 12.897], [6.803, 2.819, 17.952], [1.994, 1.03, 17.849], [10.477, 2.591, 17.568], [3.797, 5.538, 16.427], [3.551, 4.85, 13.066], [10.25, 7.582, 15.808], [4.785, 1.534, 12.652], [5.825, 4.65, 11.142], [2.716, 6.314, 14.598], [7.836, 9.434, 15.488], [6.798, 8.241, 17.047], [0.473, 9.27, 10.449], [8.44, 1.251, 17.919], [6.738, 10.227, 12.37], [7.946, 5.752, 14.174], [8.7, 6.334, 12.448], [1.629, 3.388, 14.81], [0.006, 4.209, 15.707]]}, "structure_after_r2SCAN": {"cell_angstrom": [10.5, 10.5, 29.0], "elements": "O O O O O Si Si O Si Si Si Si O O O O O O Si O O O Si O Si Si O Si Si O O O O O O Si O O O O Si O O O O Si Si Si O O O Si Si Si O O O O O O O Si O O O Si O O Si Si O O Hf O O O Hf Hf O O O O Hf O O Hf O O Hf O Hf O O O Hf O O O O O Hf Hf O O O O O O O Hf O O O O O O O Hf Hf Hf Hf O O O O O Hf O O Hf Hf O O Hf Hf O O Hf Hf O Hf Hf O O O O Th O Th Th Mg O O Mg O O Th O O O O Mg Mg O", "tags": "00011101110100101100001110110011101000110001010010101100001001111000111112211211212111211122221112222112222221121112112221112222221211211211122111111111111111111111", "positions_angstrom": [[0.65, 7.372, 8.669], [7.923, 1.244, 8.898], [8.606, 9.774, 5.885], [1.802, 4.24, 13.043], [3.148, 9.703, 10.38], [7.575, 7.086, 9.999], [7.054, 9.508, 6.327], [6.6, 8.299, 10.442], [7.98, 2.846, 9.261], [6.353, 8.792, 11.978], [3.577, 5.791, 7.26], [6.64, 6.378, 13.834], [9.646, 9.429, 8.192], [1.666, 3.479, 5.333], [9.094, 7.666, 10.262], [0.365, 2.667, 7.431], [9.693, 4.329, 12.248], [3.941, 4.708, 11.06], [6.63, 6.561, 7.063], [2.725, 1.775, 6.954], [2.504, 6.864, 6.66], [7.392, 6.573, 8.507], [0.913, 0.868, 13.038], [1.482, 0.851, 11.528], [3.951, 1.842, 13.87], [6.426, 0.661, 8.635], [5.83, 0.745, 10.186], [9.142, 2.762, 11.885], [10.016, 9.482, 6.624], [9.395, 3.806, 5.56], [9.29, 2.832, 10.276], [7.502, 5.877, 11.028], [4.782, 8.7, 12.242], [0.58, 0.2, 6.441], [3.954, 3.408, 14.25], [1.262, 1.297, 7.444], [8.175, 3.65, 7.873], [7.003, 2.709, 5.634], [6.652, 3.363, 9.959], [1.322, 5.395, 10.805], [0.353, 3.848, 6.284], [1.536, 0.612, 8.872], [5.041, 6.431, 7.351], [2.238, 1.583, 13.764], [3.737, 4.37, 6.514], [3.392, 8.505, 11.446], [5.783, 1.675, 5.943], [3.136, 2.977, 5.949], [2.063, 6.305, 17.664], [4.432, 2.27, 5.216], [6.066, 6.706, 15.295], [7.929, 3.869, 6.286], [2.868, 5.619, 10.286], [1.693, 10.392, 10.28], [6.676, 9.743, 7.9], [6.801, 7.912, 6.158], [5.627, 1.62, 7.577], [6.175, 0.134, 5.501], [2.312, 8.535, 12.621], [0.434, 5.36, 6.901], [0.163, 8.031, 6.208], [10.204, 8.458, 9.368], [7.576, 2.24, 12.161], [7.1, 7.742, 12.98], [0.293, 6.464, 13.05], [0.928, 6.899, 7.114], [2.892, 5.455, 8.691], [7.207, 5.324, 6.176], [6.32, 1.191, 11.721], [0.707, 5.052, 12.276], [3.331, 7.143, 10.611], [9.588, 9.218, 17.746], [8.882, 0.138, 19.283], [2.024, 0.246, 21.608], [10.768, 8.351, 23.618], [1.31, 8.883, 19.048], [5.536, 5.912, 19.526], [3.771, 1.662, 22.091], [5.219, 3.752, 16.963], [2.317, 8.964, 15.811], [7.273, 0.292, 23.563], [8.159, 4.081, 16.227], [10.769, 6.911, 22.094], [5.467, 6.723, 17.754], [10.697, 1.184, 15.852], [8.82, 5.476, 19.463], [5.52, 8.025, 21.804], [9.398, 3.775, 18.752], [2.138, 0.067, 19.507], [3.777, 1.498, 20.008], [5.521, 9.498, 23.193], [9.032, 5.497, 21.608], [3.77, 0.293, 23.564], [9.017, 8.023, 21.806], [10.004, 9.864, 15.672], [5.334, 9.232, 16.491], [4.083, 4.533, 19.048], [7.267, 8.351, 23.621], [5.52, 2.776, 21.801], [7.272, 5.541, 23.563], [5.521, 4.248, 23.192], [3.691, 2.764, 18.109], [7.276, 1.409, 19.928], [10.773, 5.542, 23.568], [3.771, 5.543, 23.566], [3.771, 8.353, 23.619], [9.032, 0.245, 21.608], [2.023, 5.495, 21.609], [10.773, 0.291, 23.566], [2.24, 5.424, 19.491], [3.896, 9.664, 18.786], [9.021, 2.774, 21.806], [3.725, 6.77, 20.069], [5.661, 5.406, 13.034], [1.82, 3.526, 19.082], [2.02, 8.024, 21.808], [7.33, 6.869, 19.991], [1.642, 7.759, 14.261], [3.769, 6.913, 22.093], [7.268, 6.912, 22.094], [2.021, 9.498, 23.194], [2.632, 3.53, 16.6], [5.267, 1.348, 17.885], [10.755, 6.438, 19.74], [5.525, 0.249, 21.608], [10.772, 3.101, 23.615], [9.021, 9.497, 23.193], [7.269, 3.102, 23.617], [2.023, 2.774, 21.804], [2.023, 4.247, 23.193], [0.457, 7.579, 17.884], [3.773, 3.102, 23.618], [7.097, 9.536, 18.923], [9.344, 5.47, 15.669], [7.27, 1.664, 22.092], [10.759, 1.033, 19.728], [9.113, 6.408, 17.586], [9.024, 4.247, 23.193], [5.489, 0.153, 19.472], [6.978, 4.474, 19.287], [3.684, 10.182, 16.581], [10.772, 1.66, 22.092], [5.522, 5.498, 21.607], [4.259, 0.882, 15.115], [0.423, 9.986, 13.785], [10.108, 1.86, 12.845], [7.172, 2.855, 17.746], [2.387, 1.063, 17.723], [10.888, 2.635, 17.482], [4.135, 5.544, 16.287], [3.714, 4.897, 13.012], [10.531, 7.632, 15.705], [4.958, 1.597, 12.576], [5.948, 4.651, 11.145], [2.977, 6.313, 14.462], [8.152, 9.526, 15.422], [7.127, 8.253, 16.943], [0.528, 9.28, 10.45], [8.828, 1.285, 17.738], [6.906, 10.268, 12.284], [8.189, 5.85, 14.048], [8.916, 6.415, 12.296], [1.886, 3.399, 14.749], [0.324, 4.276, 15.652]]}, "run_times": ["melt and quench of 2 cells with the learned potential PET-MAD, 64 runs (164 atoms): 2,047 to 6,307 s each on 4 vCPUs (AMD EPYC, Intel Xeon).", "r²SCAN relaxation, 128 runs (164 atoms): 174 to 1,179 s each on 16 vCPUs (AMD EPYC, Intel Xeon).", "HSE06 single point, 4 runs (164 atoms): 700 to 747 s each on 16 vCPUs (AMD EPYC)."]}